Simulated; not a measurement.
{"formula": "NaIn3S5", "space_group": "Pbam", "property": "Bader charges", "method": {"name": "r²SCAN, with Bader's analysis of the density", "program": "our DFT code", "known_error": "In our tests on over 100 crystals, our DFT code's and VASP's mean charges of an element differed by 0.01 e in the median, and by about 0.3 e at most, in perchlorates, where our DFT code's match a calculation with all the electrons."}, "notes": ["Sites are numbered by element in the order of the structure's list, and are given only where an element's atoms differ by 0.05 e or more.", "A Bader charge is not an oxidation state: in a salt it's usually smaller, and in an alloy it also counts how the atoms share the space.", "Our own script averages the atoms' charges, and gives any maximum of the density on a bond between two like atoms of a non-metal or metalloid to those atoms.", "The remaining notes are on the crystal's structure and ground state.", "The gap in r²SCAN is typically 20 to 30% too narrow, by our tests."], "caution": "The crystal's structure or ground state is in some doubt; see the notes after the results.", "structure": {"cell": {"a": 12.534, "b": 16.222, "c": 3.813}, "sites": [["Na", "4g", 0.2468, 0.1283, 0], ["In", "2a", 0, 0, 0], ["In", "2d", 0, 0.5, 0.5], ["In", "4g", 0.0361, 0.3012, 0], ["In", "4h", 0.2106, 0.8788, 0.5], ["S", "4g", 0.0776, 0.8425, 0], ["S", "4g", 0.1364, 0.444, 0], ["S", "4h", 0.0854, 0.6407, 0.5], ["S", "4h", 0.1386, 0.0257, 0.5], ["S", "4h", 0.1672, 0.2541, 0.5]], "relaxed_in": "r²SCAN", "starting_structure": "a calculated one from the Materials Project"}, "values": {"mean_charges_e": {"Na": 0.87, "In": 1.44, "S": -1.04}, "charges_of_unlike_sites_e": {"S1": -1.01, "S2": -1.1, "S3": -1.04, "S4": -1.03, "S5": -1.02}, "mean_basin_volumes_Å3": {"Na": 9.3, "In": 15.4, "S": 27.6}}, "ground_state": {"method": "r²SCAN", "program": "our DFT code", "energy_above_hull_meV_per_atom": 3, "magnetic_order": "none"}, "notes_on_the_results": {"notes": ["The remaining notes are on the crystal's structure and ground state.", "Learned potentials relaxed some other structures of this formula and put them higher, and DFT didn't calculate them, so one may still be lower."]}, "run_times": {"this_property": ["Our DFT code, r²SCAN single point with Bader charges (36 atoms, 60 k-points): 29 s on 16 vCPUs (AMD EPYC)."]}}